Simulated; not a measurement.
{"formula": "LaTa3O9", "space_group": "Pnma", "property": "Seebeck coefficient against doping and temperature", "of": {"carriers": "holes"}, "method": {"name": "Boltzmann equation at a constant relaxation time, on HSE06's bands with spin–orbit coupling, as our own script fitted them to its levels and r²SCAN's", "program": "The DFT code and BoltzTraP2 26.3.1", "known_error": "In our only tests with gaps over 1 eV in r²SCAN, on three oxides and TiCoSb, whose gaps reach 2.2 eV, it fell short of all 14 measured coefficients, typically by a third. Our checks add no k-points between the lines that a note describes, so a value can occasionally be off by several times what they show, above all where many bands cross near an edge, as in a supercell."}, "notes": ["Each mass is that of one parabolic band with as many holes and the same conductivity or Seebeck coefficient.", "The values without an axis are for grains of all orientations side by side.", "While one sign of carrier conducts, the coefficient depends on how the relaxation time changes with energy, and not on its length. The second set of values has scattering in proportion to the density of states, which in doped crystals missed measurements by more, nearly always falling short, and sometimes had the wrong sign.", "Doping only moves the Fermi level in the static crystal's bands, which is crude at 10²¹ per cm³. Phonon drag and polarons are left out, and whether the crystal can be so doped or so heated isn't calculated.", "The remaining notes are on the crystal's structure and ground state.", "In a wide-gap oxide of Ti, V, Nb, Ta, Mo or W, the gap in r²SCAN is typically 0 to 15% below the measured edge of absorption, by our tests."], "caution": "Some of these results are doubtful; see the notes after them.", "structure": {"cell": {"a": 6.589, "b": 7.685, "c": 12.528}, "sites": [["La", "4c", 0.0486, 0.25, 0.5231], ["Ta", "4a", 0, 0, 0], ["Ta", "8d", 0.2188, 0.0022, 0.2836], ["O", "4c", 0.1918, 0.25, 0.3186], ["O", "4c", 0.2938, 0.25, 0.7959], ["O", "4c", 0.4364, 0.25, 0.5204], ["O", "8d", 0.0271, 0.0327, 0.1565], ["O", "8d", 0.0899, 0.017, 0.6657], ["O", "8d", 0.2165, 0.5278, 0.4568]], "relaxed_in": "r²SCAN", "starting_structure": "a measured one from the Crystallography Open Database"}, "values": {"net_doping_per_cm3": [1e+18, 1e+19, 1e+20, 1e+21], "seebeck_coefficient_microvolt_per_K": {"300 K": [594, 397, 214, 88], "600 K": [710, 512, 318, 145], "900 K": [764, 566, 369, 180]}, "seebeck_coefficient_with_scattering_by_density_of_states_microvolt_per_K": {"300 K": [514, 318, 137, 27], "600 K": [626, 428, 235, 82], "900 K": [692, 494, 298, 122]}, "seebeck_coefficient_by_axis_microvolt_per_K": {"a": {"300 K": [626, 429, 245, 112], "600 K": [747, 549, 353, 172], "900 K": [790, 592, 394, 200]}, "b": {"300 K": [608, 411, 226, 84], "600 K": [705, 507, 311, 125], "900 K": [744, 546, 348, 152]}, "c": {"300 K": [557, 360, 174, 43], "600 K": [664, 466, 272, 115], "900 K": [740, 542, 346, 175]}}, "conductivity_over_relaxation_time_1e18_per_ohm_m_s": {"300 K": [0.013, 0.12, 1.2, 8.7], "600 K": [0.0093, 0.093, 0.91, 7.7], "900 K": [0.0074, 0.074, 0.73, 6.5]}, "conductivity_over_relaxation_time_by_axis_1e18_per_ohm_m_s": {"a": {"300 K": [0.011, 0.11, 1.1, 11], "600 K": [0.011, 0.11, 1.1, 11], "900 K": [0.01, 0.1, 1.0, 9.7]}, "b": {"300 K": [0.012, 0.12, 1.2, 10], "600 K": [0.0097, 0.097, 0.95, 7.9], "900 K": [0.0073, 0.072, 0.71, 6.0]}, "c": {"300 K": [0.014, 0.14, 1.2, 5.1], "600 K": [0.0074, 0.073, 0.68, 4.3], "900 K": [0.0049, 0.049, 0.47, 3.7]}}, "fermi_level_below_the_valence_band_top_eV": {"300 K": [-0.11, -0.05, 0.02, 0.12], "600 K": [-0.29, -0.18, -0.05, 0.1], "900 K": [-0.51, -0.33, -0.15, 0.06]}, "conductivity_mass_in_electron_masses": {"300 K": [2.3, 2.3, 2.4, 3.2], "600 K": [3.0, 3.0, 3.1, 3.7], "900 K": [3.8, 3.8, 3.9, 4.3]}, "seebeck_mass_in_electron_masses": {"300 K": [2.2, 2.2, 2.3, 3.1], "600 K": [2.7, 2.7, 2.7, 2.9], "900 K": [2.7, 2.7, 2.7, 2.7]}, "highest_power_factor_over_relaxation_time_1e10_W_per_m_K2_s": {"300 K": 6.9, "600 K": 16, "900 K": 21}, "doping_at_that_power_factor_per_cm3": {"300 K": 6e+20, "600 K": 8e+20, "900 K": 1e+21}, "seebeck_coefficient_at_that_power_factor_microvolt_per_K": {"300 K": 108, "600 K": 158, "900 K": 180}, "gap_of_these_bands_eV": 4.31}, "ground_state": {"method": "r²SCAN", "program": "dft", "energy_above_hull_meV_per_atom": 0, "magnetic_order": "none"}, "notes_on_the_results": {"notes": ["The bands are r²SCAN's, corrected by a fit to HSE06's own levels at 35 k-points. Near the edges the fit misses a point that is left out of it by about 3 meV, on average.", "The bands have a gap of 4.31 eV, against a gap of 3.27 eV in r²SCAN with spin–orbit coupling. HSE06 places f bands only roughly, so these results would be unreliable if the narrow f bands of La lay near a band edge, which this calculation doesn't tell.", "The sums count the calculated bands' states within 1.2 eV of the band edges, with BoltzTraP2's limit on the Fermi function's argument (fd._FD_XMAX) set to 60. For the second set, our script finds the mean squared velocity at each energy in bins of 0.005 meV, on up to eight randomly shifted k-meshes.", "BoltzTraP2 interpolated the bands from 322 k-points that symmetry leaves distinct, and misses further points near the edges by about 1 meV. The crystal's lattice planes lie up to 12.5 Å apart, so each k-point near a band edge was put on a line of 12 across the zone, at right angles to those planes. As a check, the sums were repeated with lines of half as many, and with a Fourier series that is smoother from one line to the next, each time with other random shifts. That changes the given tables of Seebeck coefficients and conductivities by 2% or less, with a coefficient's size taken as at least 86 μV/K and at most 500.", "The highest power factor is sought among the dopings of 10¹⁷ to 10²¹ per cm³ that give the coefficient the carriers' own sign, and leave the Fermi level within 0.5 eV of the gap. At 900 K it is still rising at one of those limits."]}, "run_times": {"this_property": ["r²SCAN+SOC single point with band energies, 9 runs (52 atoms, 18 k-points): from 50 s (bands at 5 k-points) to 2.1 min (bands at 37 k-points) on 16 vCPUs (AMD EPYC), summing to 16 min.", "Gaussian-process model of a hybrid's correction to the bands, 3 runs: 2 s each on 4 vCPUs (AMD EPYC), summing to 6 s.", "HSE06+SOC single point with band energies, 5 runs (52 atoms, 8 k-points, bands at 6 k-points, light settings): 13 to 17 min each on 8 vCPUs (AMD EPYC), summing to 74 min.", "r²SCAN+SOC single point with band energies, 3 runs (52 atoms, 18 k-points): from 4.0 min to 6.0 min (both of those: bands at 33 k-points) on 16 vCPUs (Intel Xeon), summing to 16 min.", "BoltzTraP2, band interpolation and Boltzmann transport, 3 runs (52 atoms, 33 bands): from 21 s to 24 s (both of those: 322 irreducible k-points) on 4 vCPUs (AMD EPYC), summing to 66 s.", "Together these used 18 vCPU-hours."]}}